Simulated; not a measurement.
{"formula": "SrRuGe3", "space_group": "P6_3/mmc", "property": "relaxed structure and formation energy", "method": {"name": "r²SCAN", "program": "dft", "known_error": "On alloys and other crystals with few anions or none in our tests, it missed measured formation enthalpies by 0.05 eV per atom and volumes by 1.5% on average. Its competing phases and elements may have used any of our builds. Put on one zero, their energies agreed within 0.13 meV per atom in nine of ten, but about one magnetic run in fifty ended in another state."}, "notes": ["A learned potential took the relaxation's first steps, and DFT finished it. No distortion of lower symmetry was looked for, except any that an order of spins or orbitals brings, so the crystal may be unstable against one.", "The hull is built from a list of measured and predicted phases of these elements, in the same method. Most of those were relaxed by a learned potential and then loosely by DFT, which in a few left the potential's cell as it was.", "In our tests the cohesive energies of 22 transition metals missed by 0.4 eV per atom on average, and a compound carries its elements' errors in proportion.", "The states at the Fermi level are averaged over about 0.1 eV.", "The formation energy is relative to fcc Sr (ferromagnetic in r²SCAN, unlike the real metal; the moments lower that metal by about 8 meV per Sr atom), hcp Ru and diamond Ge."], "structure": {"cell": {"a": 6.159, "c": 5.903}, "sites": [["Sr", "2c", "1/3", "2/3", 0.25], ["Ru", "2a", 0, 0, 0], ["Ge", "6h", 0.8074, 0.6148, 0.25]], "relaxed_in": "r²SCAN", "before_relaxation": {"source": "a calculated one from the Alexandria database", "space_group": "P6_3/mmc", "cell": {"a": 6.218, "c": 5.927}, "sites": [["Sr", "2c", "1/3", "2/3", 0.25], ["Ru", "2a", 0, 0, 0], ["Ge", "6h", 0.8078, 0.6156, 0.25]]}}, "values": {"formation_energy_eV_per_atom": -0.427, "energy_above_hull_meV_per_atom": 59, "cohesive_energy_eV_per_atom": 4.37, "band_gap_eV": 0.0, "states_at_fermi_level_per_eV_per_atom": 0.17, "unenhanced_sommerfeld_coefficient_mJ_per_K2_per_mol_of_atoms": 0.39, "density_g_per_cm3": 6.96, "volume_Å3_per_atom": 19.39, "magnetic_order": "none", "dimensions_of_bonding": 3, "is_polar": false, "nearest_neighbours_Å": {"Ru–Ge": 2.53, "Sr–Ge": 3.09}, "neighbours": {"Sr": "12 Ge (6 at 3.09 and 6 at 3.31 Å) [distorted anticuboctahedron]", "Ru": "6 Ge at 2.53 Å and 2 Ru at 2.95 Å", "Ge": "2 Ru at 2.53 Å, 2 Ge at 2.60 Å and 4 Sr (2 at 3.09 and 2 at 3.31 Å)"}, "shortest_distances_of_other_pairs_Å": {"Sr–Ru": 3.85}, "lowest_mixture_of_other_formulas": [{"formula": "SrGe2", "space_group": "P-3m1", "share_of_atoms": 0.5, "formation_energy_eV_per_atom": -0.572, "structure_is_from": "the Materials Project"}, {"formula": "Ru2Ge3", "space_group": "Pbcn", "share_of_atoms": 0.333, "formation_energy_eV_per_atom": -0.326, "structure_is_from": "the Materials Project"}, {"formula": "SrRu2Ge2", "space_group": "I4/mmm", "share_of_atoms": 0.167, "formation_energy_eV_per_atom": -0.547, "structure_is_from": "the Materials Project"}], "energy_above_that_mixture_meV_per_atom": 59}, "notes_on_the_results": {"notes": ["Another structure of this formula, one from Alexandria in space group I4mm, lies 5 meV per atom above the crystal, which counts as a tie, and its volume is about 5% larger.", "No moments survive from a start with parallel spins.", "It has no gap, as the valence and conduction bands overlap, by at least 0.33 eV."]}, "run_times": {"relaxation_and_ground_state": ["The learned potential PET-MAD, first guess at the structure, which DFT may not use (10 atoms): 20 s on 4 vCPUs (Intel Xeon).", "r²SCAN single point, 4 runs (10 atoms): from 9 s (6×6×6 k-mesh, light settings) to 33 s (576 k-points) on 4 vCPUs (Intel Xeon), summing to 69 s.", "r²SCAN relaxation (10 atoms, 252 k-points, 6 steps): 28 s on 4 vCPUs (Intel Xeon).", "r²SCAN single point with band energies, 2 runs (10 atoms, 7×7×7 k-mesh): 6 s (bands at 120 k-points) and 6 s (bands at 323 k-points) on 16 vCPUs (AMD EPYC).", "r²SCAN single point with band energies (10 atoms, 7×7×7 k-mesh, bands at 17 k-points): 14 s on 4 vCPUs (Intel Xeon).", "Together these used 12 vCPU-minutes."]}}